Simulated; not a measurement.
{"material": "amorphous SiO₂/largely crystalline HfO₂ with an oxide layer of 50% Mg and 50% Sc", "family": "dipole layers between amorphous silica and largely crystalline hafnia", "design": {"dopant": "Sc", "codopant": "Mg", "share": 50}, "added_cations_1e14_per_cm2": {"Mg": 3.63, "Sc": 3.63}, "method": "Learned potentials made this structure. NEP89 quenched the two films, and PET-MAD relaxed them, and then, with every mass set to 25 u, melted the middle of the stack at 5000 K, held it at 3200 K for 4.5 ps, cooled it to 1400 K in 9 ps and then to 100 K, and relaxed it. r²SCAN at 500 eV (PAW, Γ point, dipole correction) then relaxed it for up to 12 steps, towards 0.12 eV/Å. Atoms tagged 0 stayed where the potentials put them, and those tagged 2 moved as one body. The undoped stacks' and crystalline oxides' values were calculated beforehand in the DFT code, with the same PAW files. A threshold shift is the vacuum step of a blank, which is the same stack with a layer of HfO₂, less this stack's.", "check_against_measurements": "This method missed its check: for six elements, differences between mean shifts were 0.32 V off, where 0.25 was allowed and predicting no change gives 0.44. That supports a large change's direction, and not its size. The other quantities are unchecked. Measured with Sc alone, in other stacks: −0.05 V for a whole film of its oxide, with fixed charge taken out (Adachi et al., ECS Transactions 11(4), 157, 2007).", "limits": "There is no silicon channel, gate metal or fixed charge, and the layer was put at the interface by hand. The potentials have no explicit long-range electrostatics. PET-MAD's energies favour large dipoles more than r²SCAN's do, so it probably exaggerates differences between layers. The slab's free faces can set its gap. The melt's height is fixed by an assumed volume for each oxide, which the added thickness mostly repeats.", "note": "This is one small glass. Its step scatters from glass to glass by 0.6 to 1.2 V, depending on the layer, so only the mean of many is a prediction. A state's shares are as the DFT code divides it among the atoms, and another division would give other shares.", "zero_of_the_shifts": "The blank only adds HfO₂ to HfO₂, which should shift nothing, yet its vacuum step lies 0.26 ± 0.05 V from that of the stack with no layer, for an unknown cause. So the zero of these shifts is unsure by about that much, and those from the blank were mostly more negative than the measured ones.", "threshold_shift_of_all_cells_V": {"mean": -0.277, "standard_error": 0.072, "cells": 128, "mean_from_the_stack_with_no_layer": -0.012}, "r2SCAN": {"vacuum_step_hafnia_less_silica_eV": -0.63, "slab_gap_eV": 4.388, "highest_filled_state_shares": {"O": 0.95, "Si": 0.03, "Hf": 0.0, "Sc": 0.0, "Mg": 0.02}, "lowest_empty_state_shares": {"O": 0.41, "Si": 0.0, "Hf": 0.57, "Sc": 0.02, "Mg": 0.0}, "threshold_shift_V": -0.472, "largest_force_left_eV_per_angstrom": 0.103, "dopants": {"Mg": {"effective_coordination_number": 4.34, "oxygen_bond_angstrom": 2.04, "share_of_its_oxygens_on_Si": 0.53, "share_of_its_oxygens_on_Hf": 0.59}, "Sc": {"effective_coordination_number": 4.11, "oxygen_bond_angstrom": 2.044, "share_of_its_oxygens_on_Si": 0.47, "share_of_its_oxygens_on_Hf": 0.53}}, "Si_O_Si_bridges": 42, "oxygens_on_one_Si": 12, "O_O_bonds": 0}, "structure_from_the_learned_potentials": {"cell_angstrom": [10.5, 10.5, 28.0], "elements": "O Si O Si O O Si Si O Si O Si O O O O Si O O O O Si Si O O O Si O O O O O Si O O O O Si O O O O Si O O Si Si Si O O O Si O O Si O O O O O O Si Si O O O O O Si Si Si Si O O O O O Hf O Hf O Hf O O O O Hf O O O Hf O O O Hf Hf O O O O O Hf O O O Hf O O O O O Hf Hf Hf Hf Hf Hf O O Hf O O O O Hf Hf O Hf O O Hf O Hf O O O O Hf Hf Hf O O O O O Sc Sc O O O O O O O Mg O Mg Mg Sc Mg Sc O", "tags": "110001111000001110101000011001101010100010010100000011001001111111111100121211121111221212211211111221221222122112122122212212122222111122121211111111111111111111", "positions_angstrom": [[5.098, 1.114, 14.111], [5.611, 9.786, 10.984], [5.775, 4.204, 5.449], [0.482, 7.724, 6.092], [7.397, 4.171, 7.459], [2.63, 4.204, 9.974], [4.277, 1.339, 12.709], [10.251, 4.72, 12.386], [3.66, 2.784, 12.612], [7.151, 4.893, 6.012], [1.87, 5.605, 8.328], [2.647, 4.184, 8.338], [4.549, 8.046, 6.35], [10.038, 4.964, 7.324], [5.047, 0.761, 11.39], [7.428, 5.33, 10.324], [6.436, 6.474, 9.669], [0.224, 9.252, 5.548], [7.54, 7.661, 9.606], [6.677, 8.81, 7.463], [5.984, 8.982, 12.334], [1.114, 0.074, 6.0], [10.056, 5.0, 5.692], [2.691, 8.866, 8.253], [0.391, 0.531, 7.369], [8.406, 1.565, 11.81], [1.79, 5.595, 10.467], [0.072, 7.45, 7.668], [1.223, 1.496, 5.219], [7.291, 2.711, 9.603], [2.964, 0.247, 12.965], [8.544, 4.627, 5.188], [2.946, 8.559, 9.856], [0.797, 4.043, 5.212], [0.474, 0.691, 12.148], [3.434, 2.932, 5.503], [6.787, 10.074, 9.859], [5.918, 7.465, 6.981], [4.088, 4.281, 7.602], [10.306, 6.548, 5.21], [9.604, 6.12, 12.855], [8.363, 1.619, 7.554], [0.286, 5.98, 8.348], [9.344, 3.893, 11.273], [2.669, 10.062, 6.054], [6.525, 5.302, 11.734], [9.507, 0.617, 8.176], [7.537, 9.067, 8.809], [5.611, 6.534, 8.273], [2.092, 7.518, 6.04], [8.942, 9.605, 8.281], [4.738, 3.371, 6.406], [9.138, 9.458, 11.715], [9.804, 0.943, 9.756], [7.131, 2.637, 7.943], [1.788, 3.089, 7.466], [6.836, 3.691, 12.107], [5.706, 2.26, 7.176], [6.842, 6.506, 6.044], [6.651, 5.959, 13.198], [5.371, 6.2, 10.927], [9.539, 0.458, 11.315], [3.964, 5.501, 15.305], [2.56, 7.045, 10.389], [1.369, 5.09, 11.977], [2.063, 9.657, 10.662], [2.346, 9.465, 15.453], [4.506, 8.881, 10.16], [1.68, 10.063, 12.192], [7.996, 2.981, 11.073], [1.808, 2.898, 5.828], [3.081, 8.616, 6.688], [10.302, 8.204, 15.048], [1.952, 8.998, 22.808], [1.887, 0.164, 19.137], [5.452, 8.996, 22.804], [8.531, 3.543, 15.129], [0.235, 6.392, 18.47], [3.941, 6.882, 14.456], [3.703, 2.599, 22.37], [10.319, 2.424, 16.717], [3.592, 1.707, 18.692], [5.357, 9.193, 15.423], [5.844, 7.782, 18.257], [3.705, 4.068, 20.979], [7.204, 4.067, 20.988], [5.494, 4.05, 17.448], [1.961, 6.555, 22.752], [8.917, 7.719, 17.8], [0.202, 4.071, 20.992], [7.202, 2.594, 22.375], [3.53, 8.558, 18.228], [5.438, 0.143, 19.124], [8.952, 6.554, 22.76], [3.832, 6.678, 18.702], [10.474, 1.328, 18.622], [8.868, 2.642, 18.766], [0.04, 10.282, 17.198], [2.051, 5.68, 19.119], [1.956, 3.747, 22.8], [7.206, 1.342, 20.788], [5.266, 9.479, 17.39], [3.711, 6.597, 20.794], [0.195, 1.345, 20.794], [1.692, 2.593, 18.508], [5.455, 5.186, 21.276], [0.2, 9.317, 20.994], [7.205, 6.595, 20.797], [7.235, 5.304, 17.135], [3.701, 9.316, 20.987], [8.95, 3.746, 22.808], [8.788, 3.874, 17.135], [1.697, 3.473, 16.618], [3.704, 7.848, 22.381], [1.927, 9.503, 17.41], [0.202, 7.85, 22.388], [8.952, 5.187, 21.284], [3.669, 3.168, 17.16], [5.454, 1.303, 22.74], [7.202, 7.847, 22.384], [3.701, 1.342, 20.788], [8.858, 0.168, 19.21], [7.204, 9.314, 20.99], [5.454, 6.552, 22.754], [9.012, 9.242, 16.187], [0.201, 2.599, 22.378], [5.443, 5.375, 19.124], [5.453, 10.43, 21.271], [0.204, 6.597, 20.802], [8.95, 8.998, 22.812], [1.951, 10.434, 21.277], [5.45, 3.745, 22.801], [7.419, 6.643, 18.615], [0.177, 4.937, 17.091], [5.396, 2.649, 18.952], [9.002, 5.375, 19.133], [1.951, 1.307, 22.745], [8.951, 10.434, 21.278], [7.169, 1.349, 18.64], [1.955, 5.187, 21.278], [1.802, 2.149, 15.106], [8.948, 1.304, 22.751], [8.783, 0.432, 14.981], [7.783, 8.453, 14.588], [3.67, 0.429, 17.101], [1.775, 7.843, 14.659], [9.923, 2.086, 14.732], [4.052, 5.818, 16.926], [1.227, 8.683, 12.936], [7.134, 10.358, 17.066], [5.252, 4.495, 15.238], [0.146, 3.59, 13.491], [0.192, 5.877, 9.946], [6.982, 2.706, 17.058], [2.146, 3.529, 13.485], [1.26, 7.634, 17.319], [3.285, 0.675, 15.082], [6.722, 0.159, 14.866], [9.368, 8.088, 13.201], [6.928, 4.241, 14.261], [5.875, 7.88, 13.953], [2.502, 4.795, 15.085]]}, "structure_after_r2SCAN": {"cell_angstrom": [10.5, 10.5, 28.0], "elements": "O Si O Si O O Si Si O Si O Si O O O O Si O O O O Si Si O O O Si O O O O O Si O O O O Si O O O O Si O O Si Si Si O O O Si O O Si O O O O O O Si Si O O O O O Si Si Si Si O O O O O Hf O Hf O Hf O O O O Hf O O O Hf O O O Hf Hf O O O O O Hf O O O Hf O O O O O Hf Hf Hf Hf Hf Hf O O Hf O O O O Hf Hf O Hf O O Hf O Hf O O O O Hf Hf Hf O O O O O Sc Sc O O O O O O O Mg O Mg Mg Sc Mg Sc O", "tags": "110001111000001110101000011001101010100010010100000011001001111111111100121211121111221212211211111221221222122112122122212212122222111122121211111111111111111111", "positions_angstrom": [[4.984, 1.109, 13.892], [5.57, 9.812, 10.882], [5.775, 4.204, 5.449], [0.482, 7.724, 6.092], [7.397, 4.171, 7.459], [2.612, 4.198, 9.966], [4.16, 1.319, 12.504], [10.167, 4.663, 12.252], [3.506, 2.734, 12.335], [7.151, 4.893, 6.012], [1.87, 5.605, 8.328], [2.647, 4.184, 8.338], [4.549, 8.046, 6.35], [10.038, 4.964, 7.324], [4.95, 0.776, 11.19], [7.385, 5.319, 10.269], [6.409, 6.493, 9.67], [0.224, 9.252, 5.548], [7.514, 7.675, 9.628], [6.677, 8.81, 7.463], [5.994, 9.067, 12.24], [1.114, 0.074, 6.0], [10.056, 5.0, 5.692], [2.691, 8.866, 8.253], [0.391, 0.531, 7.369], [8.362, 1.529, 11.793], [1.774, 5.592, 10.454], [0.072, 7.45, 7.668], [1.223, 1.496, 5.219], [7.225, 2.666, 9.579], [2.894, 0.164, 12.785], [8.544, 4.627, 5.188], [2.917, 8.541, 9.837], [0.797, 4.043, 5.212], [0.374, 0.613, 12.143], [3.434, 2.932, 5.503], [6.75, 10.109, 9.776], [5.918, 7.465, 6.981], [4.088, 4.281, 7.602], [10.306, 6.548, 5.21], [9.484, 6.041, 12.687], [8.363, 1.619, 7.554], [0.286, 5.98, 8.348], [9.296, 3.838, 11.104], [2.669, 10.062, 6.054], [6.481, 5.241, 11.664], [9.507, 0.617, 8.176], [7.537, 9.067, 8.809], [5.611, 6.534, 8.273], [2.092, 7.518, 6.04], [8.942, 9.605, 8.281], [4.738, 3.371, 6.406], [9.039, 9.41, 11.515], [9.793, 0.977, 9.74], [7.131, 2.637, 7.943], [1.788, 3.089, 7.466], [6.766, 3.627, 12.004], [5.706, 2.26, 7.176], [6.842, 6.506, 6.044], [6.608, 5.87, 13.128], [5.336, 6.196, 10.911], [9.473, 0.417, 11.256], [3.792, 5.339, 14.975], [2.554, 7.03, 10.383], [1.306, 5.061, 11.936], [1.971, 9.642, 10.551], [2.219, 9.266, 15.143], [4.479, 8.844, 10.128], [1.579, 9.972, 12.091], [7.953, 2.923, 11.019], [1.808, 2.898, 5.828], [3.081, 8.616, 6.688], [10.115, 8.081, 14.792], [1.764, 8.824, 22.43], [1.706, -0.003, 18.78], [5.264, 8.822, 22.426], [8.391, 3.335, 14.806], [0.045, 6.22, 18.091], [3.8, 6.721, 14.14], [3.515, 2.425, 21.993], [10.153, 2.247, 16.381], [3.4, 1.55, 18.343], [5.135, 9.116, 15.078], [5.676, 7.586, 17.825], [3.517, 3.894, 20.602], [7.016, 3.893, 20.611], [5.306, 3.866, 17.103], [1.773, 6.381, 22.375], [8.762, 7.538, 17.486], [0.014, 3.897, 20.614], [7.013, 2.42, 21.997], [3.362, 8.393, 17.91], [5.268, -0.034, 18.764], [8.763, 6.38, 22.382], [3.648, 6.51, 18.339], [10.301, 1.154, 18.259], [8.685, 2.459, 18.412], [-0.108, 10.116, 16.849], [1.863, 5.503, 18.739], [1.768, 3.573, 22.422], [7.018, 1.168, 20.411], [5.084, 9.314, 17.057], [3.522, 6.423, 20.416], [0.006, 1.171, 20.416], [1.502, 2.435, 18.176], [5.267, 5.012, 20.899], [0.012, 9.143, 20.617], [7.017, 6.421, 20.42], [7.054, 5.126, 16.739], [3.512, 9.142, 20.61], [8.762, 3.572, 22.43], [8.622, 3.688, 16.792], [1.509, 3.319, 16.294], [3.515, 7.674, 22.003], [1.761, 9.32, 17.068], [0.014, 7.676, 22.01], [8.764, 5.013, 20.906], [3.477, 3.014, 16.838], [5.265, 1.129, 22.362], [7.014, 7.673, 22.007], [3.513, 1.168, 20.411], [8.677, -0.018, 18.826], [7.016, 9.14, 20.612], [5.265, 6.378, 22.376], [8.802, 9.102, 15.935], [0.012, 2.425, 22.0], [5.271, 5.208, 18.758], [5.265, 10.256, 20.893], [0.016, 6.423, 20.425], [8.762, 8.824, 22.434], [1.762, 10.26, 20.899], [5.261, 3.571, 22.423], [7.231, 6.447, 18.24], [-0.019, 4.779, 16.721], [5.218, 2.477, 18.602], [8.817, 5.187, 18.752], [1.762, 1.133, 22.367], [8.762, 10.26, 20.9], [6.989, 1.181, 18.274], [1.767, 5.013, 20.9], [1.683, 1.983, 14.814], [8.76, 1.13, 22.374], [8.632, 0.254, 14.653], [7.599, 8.297, 14.386], [3.491, 0.261, 16.783], [1.565, 7.622, 14.447], [9.776, 1.884, 14.392], [3.906, 5.655, 16.583], [1.114, 8.567, 12.742], [6.963, 10.184, 16.715], [5.027, 4.28, 14.899], [0.033, 3.496, 13.31], [0.174, 5.883, 9.935], [6.797, 2.53, 16.696], [2.004, 3.399, 13.252], [1.124, 7.433, 16.924], [3.167, 0.507, 14.816], [6.574, 0.026, 14.508], [9.184, 8.002, 13.006], [6.781, 4.097, 14.103], [5.707, 7.771, 13.721], [2.302, 4.69, 14.806]]}, "run_times": ["melt and quench of 2 cells with the learned potential PET-MAD, 64 runs (162 atoms): 2,001 to 4,975 s each on 4 vCPUs (AMD EPYC, Intel Xeon).", "r²SCAN relaxation, 128 runs (162 atoms): 108 to 693 s each on 16 vCPUs (AMD EPYC, Intel Xeon).", "HSE06 single point, 4 runs (162 atoms): 415 to 692 s each on 16 vCPUs (AMD EPYC)."]}